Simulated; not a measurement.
{"formula": "Mg14ZnCoO16", "space_group": "Pmmm", "property": "magnetic ground state among collinear orders", "method": {"name": "r²SCAN+U (U = 2.3 eV on Co)", "program": "dft", "known_error": "On oxides and halides with a U in our tests, it told rightly whether a magnet has a net moment or is an antiferromagnet in 158 of 184, missed measured ordered moments by 0.3 μB on average, and gave an order to 10 of 11 that really have none. Its competing phases and elements may have used any of our builds. Put on one zero, their energies agreed within 0.13 meV per atom in nine of ten, but about one magnetic run in fifty ended in another state."}, "notes": ["The moments are spins alone, and a site's is that within a sphere whose radius is about 0.4 of its atom's shortest bond.", "A label such as O6 counts that element's sites, in the structure's order.", "In our tests on oxides, the gap in r²SCAN with a U missed measured ones by 0.5 eV on average, and was about as often too wide as too narrow."], "caution": "Some of these results are doubtful; see the notes after them.", "structure": {"cell": {"a": 4.212, "b": 8.425, "c": 8.428}, "sites": [["Mg", "1a", 0, 0, 0], ["Mg", "1e", 0, 0.5, 0], ["Mg", "2o", 0.5, 0.25, 0], ["Mg", "2p", 0.5, 0.25, 0.5], ["Mg", "2s", 0.5, 0, 0.2502], ["Mg", "2t", 0.5, 0.5, 0.2503], ["Mg", "4u", 0, 0.2501, 0.2502], ["Zn", "1c", 0, 0, 0.5], ["Co", "1g", 0, 0.5, 0.5], ["O", "1b", 0.5, 0, 0], ["O", "1d", 0.5, 0, 0.5], ["O", "1f", 0.5, 0.5, 0], ["O", "1h", 0.5, 0.5, 0.5], ["O", "2m", 0, 0.25, 0], ["O", "2n", 0, 0.2499, 0.5], ["O", "2q", 0, 0, 0.2467], ["O", "2r", 0, 0.5, 0.2467], ["O", "4v", 0.5, 0.25, 0.2508]], "relaxed_in": "r²SCAN+U (U = 2.3 eV on Co)", "starting_structure": "a calculated one from the Materials Project"}, "values": {"magnetic_order": "antiferromagnetic", "kind_of_order_is_decided_in_this_method": true, "net_moment_μB_per_formula_unit": 0.0, "site_moments_μB": {"Co": [2.58, -2.58], "O6": [0.04, -0.04], "O8": [0.04, -0.04]}, "list_of_orders": [{"order": "the ground state's order (spins opposed in all of the Co–Co pairs at 4.21 Å and half at 8.43 Å)", "energy_meV_per_magnetic_atom": -35}, {"order": "spins opposed in all of the Co–Co pairs at 4.21 Å and none at 8.43 Å", "energy_meV_per_magnetic_atom": -35}, {"order": "spins opposed in all of the Co–Co pairs at 4.21 Å and all at 8.43 Å", "energy_meV_per_magnetic_atom": -35}, {"order": "parallel spins", "energy_meV_per_magnetic_atom": 0}]}, "ground_state": {"method": "r²SCAN+U", "program": "dft", "energy_above_hull_meV_per_atom": 6}, "notes_on_the_results": {"notes": ["By their coarse meshes of k-points, the list's energies can be several meV off.", "Spins are opposed in all of the Co–Co pairs at 4.21 Å. The spins form alternating (101) layers, 3.8 Å apart. The pairs that O bridges at over 140° are Co–O–Co at 4.21 Å (180°), all opposed.", "This is the lowest state found from nine collinear starts. The list's distances and energies, per Co, are from rougher runs with fewer k-points, on the structure relaxed from parallel spins. With the two compared states relaxed and with the full k-points, this state lies 35 meV per Co below parallel spins. The list leaves out further states, from 0.0 up.", "The electrons with a U may settle in several states, and this is the lowest that a search found in this cell. The orbitals with a U have less symmetry than the starting structure, and the atoms were free to follow. A run that starts from free atoms' orbitals, with high parallel spins, ends instead in another insulating state. That lies 4 meV per atom above the lowest state that a search of the orbitals finds, with both on a starting guess that a learned potential had relaxed and DFT hadn't."]}}